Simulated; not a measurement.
{"formula": "Ca2Ag3In5", "space_group": "Cmc2_1", "property": "relaxed structure and formation energy", "method": {"name": "r²SCAN", "program": "dft", "known_error": "On alloys and other crystals with few anions or none in our tests, it missed measured formation enthalpies by 0.05 eV per atom and volumes by 1.5% on average. Its competing phases and elements may have used any of our builds. Put on one zero, their energies agreed within 0.13 meV per atom in nine of ten, but about one magnetic run in fifty ended in another state."}, "notes": ["A learned potential took the relaxation's first steps, and DFT finished it. No distortion of lower symmetry was looked for, except any that an order of spins or orbitals brings, so the crystal may be unstable against one.", "The hull is built from a list of measured and predicted phases of these elements, in the same method. Most of those were relaxed by a learned potential and then loosely by DFT, which in a few left the potential's cell as it was.", "In our tests the cohesive energies of 22 transition metals missed by 0.4 eV per atom on average, and a compound carries its elements' errors in proportion.", "The states at the Fermi level are averaged over about 0.1 eV.", "A label such as Ca1 counts that element's sites, in the structure's order.", "The formation energy is relative to fcc Ca, fcc Ag and tetragonal In.", "Our list of phases has no other structure of this formula, so none was compared."], "structure": {"cell": {"a": 4.678, "b": 27.039, "c": 7.484}, "sites": [["Ca", "4a", 0, 0.0188, 0], ["Ca", "4a", 0, 0.3229, 0.0708], ["Ag", "4a", 0, 0.11, 0.7475], ["Ag", "4a", 0, 0.2738, 0.582], ["Ag", "4a", 0, 0.4538, 0.7827], ["In", "4a", 0, 0.0998, 0.3593], ["In", "4a", 0, 0.2073, 0.2815], ["In", "4a", 0, 0.207, 0.8756], ["In", "4a", 0, 0.3781, 0.5115], ["In", "4a", 0, 0.446, 0.1715]], "relaxed_in": "r²SCAN", "before_relaxation": {"source": "a calculated one from the Alexandria database", "space_group": "Cmc2_1", "cell": {"a": 4.682, "b": 27.469, "c": 7.578}, "sites": [["Ca", "4a", 0, 0.0187, 0], ["Ca", "4a", 0, 0.3225, 0.0726], ["Ag", "4a", 0, 0.11, 0.75], ["Ag", "4a", 0, 0.273, 0.5792], ["Ag", "4a", 0, 0.4552, 0.784], ["In", "4a", 0, 0.0998, 0.3574], ["In", "4a", 0, 0.2066, 0.2815], ["In", "4a", 0, 0.2068, 0.8731], ["In", "4a", 0, 0.3774, 0.5174], ["In", "4a", 0, 0.4457, 0.1728]]}}, "values": {"formation_energy_eV_per_atom": -0.349, "energy_above_hull_meV_per_atom": 29, "cohesive_energy_eV_per_atom": 2.83, "band_gap_eV": 0.0, "states_at_fermi_level_per_eV_per_atom": 0.36, "unenhanced_sommerfeld_coefficient_mJ_per_K2_per_mol_of_atoms": 0.84, "density_g_per_cm3": 6.86, "volume_Å3_per_atom": 23.67, "magnetic_order": "none", "dimensions_of_bonding": 3, "is_polar": true, "nearest_neighbours_Å": {"Ag–In": 2.79, "Ca–Ag": 3.11}, "neighbours": {"Ca1": "5 Ag (1 at 3.11, 2 at 3.24 and 2 at 3.35 Å), 8 In at 3.32 to 3.64 Å and 2 Ca at 3.88 Å", "Ca2": "4 Ag (2 at 3.24 and 2 at 3.51 Å) and 10 In at 3.29 to 3.62 Å", "Ag1": "6 In at 2.79 to 3.08 Å and 3 Ca (1 at 3.11 and 2 at 3.24 Å)", "Ag2": "7 In at 2.82 to 2.88 Å and 2 Ca at 3.51 Å", "Ag3": "5 In at 2.81 to 2.92 Å and 4 Ca (2 at 3.24 and 2 at 3.35 Å)", "In1": "3 Ag (2 at 2.81 and 1 at 2.92 Å), 5 In (1 at 2.96, 2 at 3.53 and 2 at 3.55 Å) and 4 Ca (1 at 3.38, 1 at 3.47 and 2 at 3.51 Å)", "In2": "3 Ag (2 at 2.82 and 1 at 2.88 Å), 4 In (1 at 2.96, 1 at 3.04 and 2 at 3.37 Å) and 3 Ca (2 at 3.29 and 1 at 3.50 Å)", "In3": "4 Ag (1 at 2.79, 1 at 2.84 and 2 at 2.85 Å), 5 In (1 at 3.04, 2 at 3.37 and 2 at 3.44 Å) and 3 Ca (2 at 3.37 and 1 at 3.46 Å)", "In4": "4 Ag (1 at 2.87, 1 at 2.88 and 2 at 3.08 Å), 5 In (1 at 3.14, 2 at 3.44 and 2 at 3.55 Å) and 3 Ca (1 at 3.62 and 2 at 3.64 Å)", "In5": "4 Ag (1 at 2.83, 2 at 2.84 and 1 at 2.92 Å), 1 In at 3.14 Å and 5 Ca (2 at 3.32, 1 at 3.41 and 2 at 3.52 Å)"}, "lowest_mixture_of_other_formulas": [{"formula": "CaIn2", "space_group": "P6_3/mmc", "share_of_atoms": 0.6, "formation_energy_eV_per_atom": -0.594, "structure_is_from": "the Materials Project"}, {"formula": "Ag3In", "space_group": "Pmmn", "share_of_atoms": 0.4, "formation_energy_eV_per_atom": -0.054, "structure_is_by_analogy": true}], "energy_above_that_mixture_meV_per_atom": 29}, "notes_on_the_results": {"notes": ["The relaxed crystal is itself among the listed phases, one from Alexandria.", "No lower state came from starting with parallel spins."]}, "run_times": {"relaxation_and_ground_state": ["The learned potential PET-MAD, first guess at the structure, which DFT may not use (20 atoms): 14 s on 4 vCPUs (AMD EPYC).", "r²SCAN single point, 2 runs (20 atoms): 37 s (80 k-points, light settings) and 39 s (20 k-points, spin-polarised) on 4 vCPUs (Intel Xeon).", "r²SCAN single point, 3 runs (20 atoms): from 20 s (80 k-points, spin-polarised, light settings) to 36 s (288 k-points) on 16 vCPUs (AMD EPYC), summing to 78 s.", "r²SCAN relaxation (20 atoms, 135 k-points, 4 steps): 82 s on 16 vCPUs (Intel Xeon).", "r²SCAN single point with band energies (20 atoms, 120 k-points, bands at 118 k-points): 61 s on 16 vCPUs (AMD EPYC).", "Together these used 65 vCPU-minutes."]}}